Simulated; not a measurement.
{"formula": "Mg2Ga", "space_group": "Pnma", "property": "plasma frequency and Fermi velocity", "method": {"name": "r²SCAN", "program": "The DFT code and BoltzTraP2 26.3.1", "known_error": "In our tests on 28 metals, its plasma frequencies missed the measured ones by 13% in the median and were mostly too high, most of all in the magnets Fe and FeSn, at 1.7 and 2.6 times the measured."}, "notes": ["BoltzTraP2 interpolated the bands from 405 irreducible k-points. The sums over the Fermi surface are at 300 K, without spin–orbit coupling. The plasma frequency is Drude's, unscreened. All electrons are taken to have one mean free path λ, which isn't calculated. Correlations that make electrons heavier are left out."], "values": {"plasma_frequency_eV": 5.47, "rms_fermi_velocity_1e5_m_per_s": 8.5, "resistivity_times_mean_free_path_1e-16_ohm_m2": 15.4, "lowest_plasma_frequency_eV": 3.57, "highest_plasma_frequency_eV": 7.26, "resistivity_times_mean_free_path_along_best_axis_1e-16_ohm_m2": 10.2, "resistivity_times_mean_free_path_along_worst_axis_1e-16_ohm_m2": 28.5}, "structure": {"cell": {"a": 7.835, "b": 3.387, "c": 8.945}, "sites": [["Mg", "4c", 0.0483, 0.25, 0.1495], ["Mg", "4c", 0.1217, 0.25, 0.588], ["Ga", "4c", 0.2552, 0.25, 0.8664]], "relaxed_in": "r²SCAN", "starting_structure": "a calculated one from the Alexandria database"}, "ground_state": {"method": "r²SCAN", "program": "dft", "energy_above_hull_meV_per_atom": 12, "magnetic_order": "none"}, "notes_on_the_results": {"notes": ["The plasma frequency is 7.26 eV along b, 4.94 along a and 3.57 along c, with a root mean square of 5.47. On their own k-mesh, these sums have 0.31 states per eV and atom at the Fermi level.", "The resistivity times λ is 10.2 × 10⁻¹⁶ Ω m² along b, 16.4 along a and 28.5 along c, with a harmonic mean of 15.4.", "The remaining notes are on the crystal's structure and ground state.", "The crystal lies 12 meV per atom above another structure of this formula, a measured one (COD 1523635) in space group P-62c."]}, "run_times": {"this_property": ["r²SCAN single point with band energies, 5 runs (12 atoms, 192 k-points): from 11 s (bands at 72 k-points) to 37 s (bands at 405 k-points) on 16 vCPUs (Intel Xeon), summing to 1.9 min.", "BoltzTraP2, band interpolation and Boltzmann transport, 3 runs (12 atoms, 8 bands): from 13 s (72 irreducible k-points) to 15 s (405 irreducible k-points) on 4 vCPUs (AMD EPYC), summing to 41 s.", "Together these used 33 vCPU-minutes."]}}